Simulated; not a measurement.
{"formula": "NaRu2O4", "space_group": "Pnma", "property": "plasma frequency and Fermi velocity", "method": {"name": "r²SCAN", "program": "The DFT code and BoltzTraP2 26.3.1", "known_error": "In our tests on 28 metals, its plasma frequencies missed the measured ones by 13% in the median and were mostly too high, most of all in the magnets Fe and FeSn, at 1.7 and 2.6 times the measured."}, "notes": ["BoltzTraP2 interpolated the bands from 324 irreducible k-points. The sums over the Fermi surface are at 300 K, without spin–orbit coupling. The plasma frequency is Drude's, unscreened. All electrons are taken to have one mean free path λ, which isn't calculated. Correlations that make electrons heavier are left out.", "These are the figures of the magnetic order that is given, and can change much with that order.", "The remaining notes are on the crystal's structure and ground state.", "Without a U, r²SCAN can turn an insulating oxide or halide with moments into a metal.", "r²SCAN can give a metal moments that are too large, or that the real one lacks, and can choose the wrong order."], "caution": "Some of these results are doubtful; see the notes after them.", "structure": {"cell": {"a": 9.261, "b": 2.933, "c": 10.944}, "sites": [["Na", "4c", 0.2406, 0.25, 0.1538], ["Ru", "4c", 0.0602, 0.25, 0.3835], ["Ru", "4c", 0.0855, 0.25, 0.8949], ["O", "4c", 0.0832, 0.25, 0.5676], ["O", "4c", 0.2942, 0.25, 0.843], ["O", "4c", 0.3879, 0.25, 0.5232], ["O", "4c", 0.476, 0.25, 0.2814]], "relaxed_in": "r²SCAN", "starting_structure": "a calculated one from the Materials Project"}, "values": {"plasma_frequency_eV": 1.37, "rms_fermi_velocity_1e5_m_per_s": 1.68, "resistivity_times_mean_free_path_1e-16_ohm_m2": 47.6, "lowest_plasma_frequency_eV": 0.34, "highest_plasma_frequency_eV": 2.31, "resistivity_times_mean_free_path_along_best_axis_1e-16_ohm_m2": 16.8, "resistivity_times_mean_free_path_along_worst_axis_1e-16_ohm_m2": 578}, "ground_state": {"method": "r²SCAN", "program": "dft", "energy_above_hull_meV_per_atom": 6, "magnetic_order": "antiferromagnetic"}, "notes_on_the_results": {"notes": ["The plasma frequency is 2.31 eV along b, 0.39 along a and 0.34 along c, with a root mean square of 1.37. On their own k-mesh, these sums have 0.27 states per eV and atom at the Fermi level.", "The resistivity times λ is 16.8 × 10⁻¹⁶ Ω m² along b, 548 along a and 578 along c, with a harmonic mean of 47.6.", "Its free electrons move almost only along one direction. Such a metal often opens a gap by a Peierls distortion, which needs a larger cell or less symmetry than the relaxation allows.", "The remaining notes are on the crystal's structure and ground state.", "Learned potentials relaxed some other structures of this formula and put them higher, and DFT didn't calculate them, so one may still be lower.", "The ground state leaves out spin–orbit coupling, which is strong on Ru, and can change or remove the moments, and with them the order and any gap."]}, "run_times": {"this_property": ["r²SCAN single point with band energies, 5 runs (28 atoms, 288 k-points, spin-polarised): from 73 s (bands at 60 k-points) to 3.4 min (bands at 320 k-points) on 16 vCPUs (AMD EPYC), summing to 12 min.", "BoltzTraP2, band interpolation and Boltzmann transport, 3 runs (28 atoms, 18 bands): from 3 s (60 irreducible k-points) to 5 s (324 irreducible k-points) on 4 vCPUs (AMD EPYC), summing to 11 s.", "Together these used 3.1 vCPU-hours."]}}